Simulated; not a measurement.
{"formula": "C10H17Cl3CuN4O", "space_group": "P-1", "property": "electric field gradients and quadrupole couplings", "method": {"name": "r²SCAN+rVV10", "program": "dft", "known_error": "In our tests on 74 crystals, none a known magnet or with a U, 83 quadrupole couplings lay typically 10% from the measured ones, but small ones can be far off, and in four salts with nearly degenerate d orbitals Fe's Mössbauer splittings were mostly 1.6 to 3 times too large."}, "notes": ["The gradients are for atoms at rest. Vzz is the tensor's principal value of largest size. A coupling is the size of eQVzz/h, for the isotope's tabulated quadrupole moment Q (Stone, IAEA, INDC(NDS)-0833, 2021). A site's number counts its element's sites in the structure's order.", "The gradients are those of the magnetic state, whose order, uneven filling of the orbitals or slight distortion can give a site a gradient or an asymmetry that the structure's symmetry forbids. Where it makes a site's atoms differ, the largest is given. An NQR line leaves out the hyperfine field of that order, which would split it.", "Our tests had no ²H, and no ¹⁴N in a molecule. Where water or a CH₃, NH₃ or NH₄ group turns, a measured coupling is an average, and can be far smaller.", "The remaining notes are on the crystal's structure and ground state.", "r²SCAN binds monovalent Cu in halides too weakly against divalent Cu and the metal, by 0.3 to 0.5 eV for each Cu atom in our tests against measurement. So it makes the real CuCl, CuBr and CuI unstable, and halides with less Cu too stable.", "Without a U, the gap in r²SCAN+rVV10 of a compound with moments on an open d shell can be several times too narrow.", "r²SCAN+rVV10 can choose the wrong magnetic order, or give one to a crystal that really has none."], "caution": "Some of these results are doubtful; see the notes after them.", "structure": {"cell": {"a": 8.241, "b": 10.512, "c": 10.617, "alpha": 101.89, "beta": 108.06, "gamma": 110.8}, "sites": [["N", "2i", 0.0523, 0.2475, 0.1956], ["N", "2i", 0.1384, 0.8263, 0.3772], ["N", "2i", 0.2133, 0.307, 0.1771], ["N", "2i", 0.3023, 0.8594, 0.4858], ["H", "2i", 0.0618, 0.3797, 0.937], ["H", "2i", 0.0815, 0.8994, 0.3718], ["H", "2i", 0.1251, 0.5639, 0.6431], ["H", "2i", 0.1415, 0.7357, 0.6382], ["H", "2i", 0.1809, 0.3079, 0.8533], ["H", "2i", 0.1985, 0.4841, 0.8632], ["H", "2i", 0.2749, 0.7232, 0.797], ["H", "2i", 0.2549, 0.2425, 0.1222], ["H", "2i", 0.3728, 0.9554, 0.5766], ["H", "2i", 0.3615, 0.1996, 0.4472], ["H", "2i", 0.3869, 0.9129, 0.2165], ["H", "2i", 0.4024, 0.4386, 0.6921], ["H", "2i", 0.4325, 0.1037, 0.7782], ["H", "2i", 0.4795, 0.6522, 0.2246], ["H", "2i", 0.4864, 0.6334, 0.5544], ["H", "2i", 0.4598, 0.1985, 0.322], ["H", "2i", 0.4779, 0.495, 0.1214], ["Cu", "2i", 0.1161, 0.9624, 0.881], ["C", "2i", 0.0254, 0.3573, 0.2579], ["C", "2i", 0.0693, 0.6915, 0.2863], ["C", "2i", 0.1037, 0.3735, 0.8486], ["C", "2i", 0.1384, 0.6675, 0.7031], ["C", "2i", 0.1739, 0.4903, 0.2789], ["C", "2i", 0.1947, 0.6351, 0.341], ["C", "2i", 0.2923, 0.4531, 0.2259], ["C", "2i", 0.3404, 0.745, 0.467], ["C", "2i", 0.4713, 0.5453, 0.2192], ["C", "2i", 0.4898, 0.2546, 0.4312], ["O", "2i", 0.5031, 0.0937, 0.7214], ["Cl", "2i", 0.0518, 0.9651, 0.6552], ["Cl", "2i", 0.1524, 0.9539, 0.1056], ["Cl", "2i", 0.3867, 0.1755, 0.9769]], "relaxed_in": "r²SCAN+rVV10", "starting_structure": "a measured one from the Crystallography Open Database"}, "values": {"sites": {"N1": {"Vzz_1e21_V_per_m2": 7.64, "asymmetry": 0.19, "isotope": "14N", "quadrupole_coupling_size_MHz": 3.77, "highest_NQR_line_MHz": 3.01}, "N2": {"Vzz_1e21_V_per_m2": 7.23, "asymmetry": 0.87, "isotope": "14N", "quadrupole_coupling_size_MHz": 3.57, "highest_NQR_line_MHz": 3.46}, "N3": {"Vzz_1e21_V_per_m2": -6.79, "asymmetry": 0.88, "isotope": "14N", "quadrupole_coupling_size_MHz": 3.36, "highest_NQR_line_MHz": 3.25}, "N4": {"Vzz_1e21_V_per_m2": 7.74, "asymmetry": 0.68, "isotope": "14N", "quadrupole_coupling_size_MHz": 3.82, "highest_NQR_line_MHz": 3.51}, "H1": {"Vzz_1e21_V_per_m2": 2.76, "asymmetry": 0.04, "isotope": "2H", "quadrupole_coupling_size_MHz": 0.191, "highest_NQR_line_MHz": 0.145}, "H2": {"Vzz_1e21_V_per_m2": 2.66, "asymmetry": 0.21, "isotope": "2H", "quadrupole_coupling_size_MHz": 0.184, "highest_NQR_line_MHz": 0.148}, "H3": {"Vzz_1e21_V_per_m2": 2.81, "asymmetry": 0.04, "isotope": "2H", "quadrupole_coupling_size_MHz": 0.194, "highest_NQR_line_MHz": 0.148}, "H4": {"Vzz_1e21_V_per_m2": 2.77, "asymmetry": 0.03, "isotope": "2H", "quadrupole_coupling_size_MHz": 0.191, "highest_NQR_line_MHz": 0.145}, "H5": {"Vzz_1e21_V_per_m2": 2.69, "asymmetry": 0.05, "isotope": "2H", "quadrupole_coupling_size_MHz": 0.186, "highest_NQR_line_MHz": 0.142}, "H6": {"Vzz_1e21_V_per_m2": 2.78, "asymmetry": 0.04, "isotope": "2H", "quadrupole_coupling_size_MHz": 0.192, "highest_NQR_line_MHz": 0.146}, "H7": {"Vzz_1e21_V_per_m2": 2.67, "asymmetry": 0.03, "isotope": "2H", "quadrupole_coupling_size_MHz": 0.184, "highest_NQR_line_MHz": 0.14}, "H8": {"Vzz_1e21_V_per_m2": 3.11, "asymmetry": 0.18, "isotope": "2H", "quadrupole_coupling_size_MHz": 0.215, "highest_NQR_line_MHz": 0.171}, "H9": {"Vzz_1e21_V_per_m2": 1.88, "asymmetry": 0.28, "isotope": "2H", "quadrupole_coupling_size_MHz": 0.13, "highest_NQR_line_MHz": 0.106}, "H10": {"Vzz_1e21_V_per_m2": 2.69, "asymmetry": 0.03, "isotope": "2H", "quadrupole_coupling_size_MHz": 0.186, "highest_NQR_line_MHz": 0.141}, "H11": {"Vzz_1e21_V_per_m2": 3.7, "asymmetry": 0.12, "isotope": "2H", "quadrupole_coupling_size_MHz": 0.256, "highest_NQR_line_MHz": 0.2}, "H12": {"Vzz_1e21_V_per_m2": 2.77, "asymmetry": 0.04, "isotope": "2H", "quadrupole_coupling_size_MHz": 0.192, "highest_NQR_line_MHz": 0.145}, "H13": {"Vzz_1e21_V_per_m2": 3.84, "asymmetry": 0.1, "isotope": "2H", "quadrupole_coupling_size_MHz": 0.265, "highest_NQR_line_MHz": 0.206}, "H14": {"Vzz_1e21_V_per_m2": 2.73, "asymmetry": 0.04, "isotope": "2H", "quadrupole_coupling_size_MHz": 0.189, "highest_NQR_line_MHz": 0.143}, "H15": {"Vzz_1e21_V_per_m2": 2.82, "asymmetry": 0.04, "isotope": "2H", "quadrupole_coupling_size_MHz": 0.195, "highest_NQR_line_MHz": 0.148}, "H16": {"Vzz_1e21_V_per_m2": 2.73, "asymmetry": 0.05, "isotope": "2H", "quadrupole_coupling_size_MHz": 0.189, "highest_NQR_line_MHz": 0.144}, "H17": {"Vzz_1e21_V_per_m2": 2.79, "asymmetry": 0.04, "isotope": "2H", "quadrupole_coupling_size_MHz": 0.193, "highest_NQR_line_MHz": 0.147}, "Cu": {"Vzz_1e21_V_per_m2": -10.8, "asymmetry": 0.45, "Vzz_axis": "at 83° to its shortest bond (to N)", "isotope": "63Cu", "quadrupole_coupling_size_MHz": 57.6, "highest_NQR_line_MHz": 29.8}, "C1": {"Vzz_1e21_V_per_m2": -1.98, "asymmetry": 0.77}, "C2": {"Vzz_1e21_V_per_m2": -2.71, "asymmetry": 0.49}, "C3": {"Vzz_1e21_V_per_m2": 1.29, "asymmetry": 0.38}, "C4": {"Vzz_1e21_V_per_m2": 1.07, "asymmetry": 0.21}, "C5": {"Vzz_1e21_V_per_m2": -0.46, "asymmetry": 0.74}, "C6": {"Vzz_1e21_V_per_m2": 0.54, "asymmetry": 0.35}, "C7": {"Vzz_1e21_V_per_m2": -2.36, "asymmetry": 0.29}, "C8": {"Vzz_1e21_V_per_m2": -2.67, "asymmetry": 0.52}, "C9": {"Vzz_1e21_V_per_m2": 1.17, "asymmetry": 0.6}, "C10": {"Vzz_1e21_V_per_m2": 1.19, "asymmetry": 0.18}, "O": {"Vzz_1e21_V_per_m2": -13.8, "asymmetry": 0.79, "isotope": "17O", "quadrupole_coupling_size_MHz": 8.51, "highest_NQR_line_MHz": 2.33}, "Cl1": {"Vzz_1e21_V_per_m2": 12.7, "asymmetry": 0.38, "isotope": "35Cl", "quadrupole_coupling_size_MHz": 25.1, "highest_NQR_line_MHz": 12.8}, "Cl2": {"Vzz_1e21_V_per_m2": 9.92, "asymmetry": 0.93, "isotope": "35Cl", "quadrupole_coupling_size_MHz": 19.6, "highest_NQR_line_MHz": 11.1}, "Cl3": {"Vzz_1e21_V_per_m2": 11.7, "asymmetry": 0.43, "isotope": "35Cl", "quadrupole_coupling_size_MHz": 23.2, "highest_NQR_line_MHz": 11.9}}}, "ground_state": {"method": "r²SCAN+rVV10", "program": "dft", "energy_above_hull_meV_per_atom": 202, "magnetic_order": "antiferromagnetic"}, "notes_on_the_results": {"notes": ["By Löwdin's projections, Cu's d orbitals hold 9.40 electrons, and dxy + dx²−y² − (dxz + dyz)/2 − dz² is −0.53, with z along the axis of Vzz. These counts move charge from anions to cations, so they compare only between sites with like neighbours, and to about 0.03 electron. A positive imbalance makes Vzz more positive, but uneven p orbitals, which aren't counted, often outweigh it.", "Where the asymmetry is near 1, Vzz's sign and axis say little."]}, "run_times": {"this_property": ["r²SCAN+rVV10 single point with electric field gradients (72 atoms, 60 k-points, spin-polarised): 3.0 min on 16 vCPUs (AMD EPYC).", "r²SCAN+rVV10 single point (72 atoms, 60 k-points, spin-polarised): 3.5 min on 16 vCPUs (AMD EPYC).", "Together these used 1.7 vCPU-hours."]}}